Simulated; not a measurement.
{"formula": "Zn2(SeO4)(TeO3)", "space_group": "P2_1", "property": "piezoelectric response", "method": {"name": "r²SCAN, from the Berry phases and stresses of strained cells, the Born charges and the vibrations at Γ, at 0 K", "program": "dft", "known_error": "In our tests of r²SCAN on three crystals like wurtzite, d₃₃ was 2 to 20% from the measured one, and a soft crystal's coefficients, or those whose electrons' and atoms' parts largely cancel, can be much further off."}, "notes": ["The coefficients are the independent ones of one domain, in Voigt's notation, with x along a and y in the plane of a and b. e is for a held strain, and d for a free crystal. Both change sign in the inverted crystal.", "The values leave out spin–orbit coupling.", "The remaining notes are on the crystal's structure and ground state.", "The gap in r²SCAN is typically 20 to 30% too narrow, by our tests."], "values": {"largest_longitudinal_e_C_per_m2": 0.8, "largest_longitudinal_d_pC_per_N": 15.0, "largest_shear_d_pC_per_N": 18.6, "size_of_hydrostatic_d_pC_per_N": 5.9, "largest_longitudinal_g_mV_m_per_N": 134, "largest_thickness_coupling_k2_percent": 8.7, "largest_shear_thickness_coupling_k2_percent": 6.4, "largest_clamped_film_e31f_C_per_m2": 0.47, "largest_harvesting_figure_GPa": null, "e_C_per_m2": {"e14": 0.07, "e16": -0.04, "e21": -0.14, "e22": -0.8, "e23": 0.09, "e25": -0.16, "e34": -0.01, "e36": -0.04}, "d_pC_per_N": {"d14": 3.8, "d16": -1.3, "d21": 1.7, "d22": -15.0, "d23": 7.4, "d25": -7.9, "d34": -0.6, "d36": -1.7}, "elastic_constants_GPa": {"C11": 121, "C12": 34.8, "C13": 42.9, "C22": 68.5, "C23": 30.2, "C33": 84.3, "C44": 18.5, "C55": 28.7, "C66": 24.4, "C15": 17.6, "C25": 7.2, "C35": 19.7, "C46": -2.6}}, "structure": {"cell": {"a": 5.189, "b": 8.184, "c": 7.206, "beta": 101.9}, "sites": [["Zn", "2a", 0.0084, 0, 0.2441], ["Zn", "2a", 0.4587, 0.1928, 0.0202], ["Te", "2a", 0.0083, 0.9157, 0.8284], ["Se", "2a", 0.4568, 0.2977, 0.5766], ["O", "2a", 0.1806, 0.7109, 0.8498], ["O", "2a", 0.2142, 0.3762, 1.0005], ["O", "2a", 0.2378, 0.8493, 0.4312], ["O", "2a", 0.2478, 1.0015, 0.0438], ["O", "2a", 0.2902, 0.4601, 0.616], ["O", "2a", 0.31, 0.2241, 0.3665], ["O", "2a", 0.4605, 0.1536, 0.7381]], "relaxed_in": "r²SCAN", "starting_structure": "a calculated one from the Open Quantum Materials Database"}, "ground_state": {"method": "r²SCAN", "program": "dft", "energy_above_hull_meV_per_atom": 38, "magnetic_order": "none"}, "notes_on_the_results": {"notes": ["The longitudinal e is largest in size along b, at −0.80 C/m². Of that, +0.11 comes from the electrons with the atoms held, and −0.91 from the atoms' shifts.", "A plate's most nearly longitudinal thickness vibration has a coupling k² of up to 8.7%, with the plate's normal along b. Along it, the static permittivity with the cell held is 11.1, and the stiffness against stretching is 68 GPa. A shear thickness vibration's k² is up to 6.4%, with the normal along (x, y, z) = (−0.25, 0.77, 0.58). Its motion is along (x, y, z) = (−0.39, −0.59, 0.71), with an e of 0.35 C/m² in size and a stiffness at zero field of 19.6 GPa. The static permittivity along that normal is 10.0.", "In a film that its substrate holds in the plane, the transverse coefficient e₃₁,f, which is the charge on its faces for a stretch in the plane, is up to 0.47 C/m² in size, with the film's normal along b. With that normal, e₃₁,f is +0.47 C/m² for a stretch along (x, y, z) = (−0.35, 0.00, 0.94), against +0.24 for one across that. Of the +0.47, +0.01 comes from the electrons with the atoms held, and +0.46 from the atoms' shifts, to which the vibration at 51 cm⁻¹ (34% Zn, 26% O, 22% Te and 19% Se, by kinetic energy) gives +0.47. Its square over the permittivity is too unsure to count as a result, since a small error in the forces would change that by more than a quarter.", "In size, the largest longitudinal d is 15.0 pC/N, along b. The largest voltage coefficient g of a plate with electrodes on its faces, which is d over the free crystal's permittivity, both along its normal, is 134 mV m/N, along b. The largest shear coefficient of any cut is 18.6 pC/N in size, with the field along (x, y, z) = (−0.23, 0.81, 0.54), and the shear in a plane that contains the field. The hydrostatic coefficient, which is the polarisation that an equal pressure on all sides gives, is 5.9 pC/N in size. For a field along the polar axis, in whichever sense gives the larger result, the least of the three principal strain coefficients is −9.5 pC/N.", "Those oversensitive figures came out as follows: e₃₁,f²/ε 2.1 GPa."]}, "run_times": {"this_property": ["r²SCAN DFPT Γ-point phonons, permittivity and Born charges with their ground state (22 atoms, 36 k-points, further k-points of its own for the field's response): 1.8 min on 16 vCPUs (Intel Xeon).", "r²SCAN single point with Berry-phase polarisation, 5 runs (22 atoms, 60 k-points): 23 to 63 s each on 4 vCPUs, summing to 3.9 min.", "r²SCAN single point with Berry-phase polarisation, 4 runs (22 atoms, 60 k-points): 8 to 20 s each on 16 vCPUs, summing to 61 s.", "Together these used 61 vCPU-minutes."]}}